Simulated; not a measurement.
{"formula": "ZrTa2AlC2", "space_group": "P6_3/mmc", "property": "plasma frequency and Fermi velocity", "method": {"name": "r²SCAN", "program": "The DFT code and BoltzTraP2 26.3.1", "known_error": "In our tests on 28 metals, its plasma frequencies missed the measured ones by 13% in the median and were mostly too high, most of all in the magnets Fe and FeSn, at 1.7 and 2.6 times the measured."}, "notes": ["BoltzTraP2 interpolated the bands from 4704 irreducible k-points. The sums over the Fermi surface are at 300 K, without spin–orbit coupling. The plasma frequency is Drude's, unscreened. All electrons are taken to have one mean free path λ, which isn't calculated. Correlations that make electrons heavier are left out."], "values": {"plasma_frequency_eV": 3.86, "rms_fermi_velocity_1e5_m_per_s": 5.86, "resistivity_times_mean_free_path_1e-16_ohm_m2": 19.6, "lowest_plasma_frequency_eV": 2.29, "highest_plasma_frequency_eV": 4.44, "resistivity_times_mean_free_path_along_best_axis_1e-16_ohm_m2": 15.0, "resistivity_times_mean_free_path_along_worst_axis_1e-16_ohm_m2": 50.3}, "structure": {"cell": {"a": 3.163, "c": 19.276}, "sites": [["Zr", "2a", 0, 0, 0], ["Ta", "4f", "1/3", "2/3", 0.1361], ["Al", "2b", 0, 0, 0.25], ["C", "4f", "1/3", "2/3", 0.5756]], "relaxed_in": "r²SCAN", "starting_structure": "a calculated one, made by putting other elements into a structure from the Materials Project or the Crystallography Open Database and relaxing it with the learned potential PET-OMat"}, "ground_state": {"method": "r²SCAN", "program": "dft", "energy_above_hull_meV_per_atom": 6, "magnetic_order": "none"}, "notes_on_the_results": {"notes": ["The plasma frequency is 4.44 eV in the ab plane and 2.29 along c, with a root mean square of 3.86. On their own k-mesh, these sums have 0.23 states per eV and atom at the Fermi level.", "The resistivity times λ is 15.0 × 10⁻¹⁶ Ω m² in the ab plane and 50.3 along c, with a harmonic mean of 19.6."]}, "run_times": {"this_property": ["r²SCAN single point with band energies (12 atoms, 294 k-points, bands at 54 k-points): 16 s on 4 vCPUs (AMD EPYC).", "r²SCAN single point with band energies, 13 runs (12 atoms, 294 k-points): from 8 s (bands at 144 k-points) to 31 s (bands at 1,568 k-points) on 16 vCPUs (AMD EPYC), summing to 3.9 min.", "BoltzTraP2, band interpolation and Boltzmann transport, 5 runs (12 atoms): from 5 s (5 bands, 54 irreducible k-points) to 37 s (7 bands, 1,800 irreducible k-points) on 4 vCPUs (AMD EPYC), summing to 65 s.", "BoltzTraP2, band interpolation and Boltzmann transport (12 atoms, 7 bands, 4,704 irreducible k-points): 2.8 min on 32 vCPUs (AMD EPYC).", "Together these used 2.6 vCPU-hours."]}}